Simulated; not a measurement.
{"formula": "CaPdAgGe2", "space_group": "I-4m2", "property": "surface energy and work function", "of": {"face": "(1 0 1)", "terminations": ["half a plane of Ca, with Pd at 1.00 Å beneath it as cut", "half a plane of Ca, with Ag at 1.00 Å beneath it as cut"]}, "method": {"name": "r²SCAN on a slab", "program": "dft", "known_error": "In our r²SCAN tests, work functions were 0.2 eV too low on average and up to 0.7 (37 faces of 16 crystals), and five elements' mean surface energies within 21% of measurement; compounds' are untested."}, "notes": ["The surface stress is rough: in our test on one face of a metal, it went from 0.8 to 1.9 N/m with the mesh and the thickness.", "The cut leaves half of one plane on each side, and a face that ends in a whole plane can have very different values.", "The cut breaks 16.4 Ca–Ge (3.30 Å), 8.2 Ca–Ag (3.38 Å), 8.2 Ca–Pd (3.38 Å), 8.2 Pd–Ag (3.06 Å), 4.1 Ag–Ge (2.57 Å) and 4.1 Pd–Ge (2.57 Å) bonds per nm², for the two new faces together.", "The slab's two sides differ, so its energy and stress are their means, and any pair of numbers is in the order of the terminations.", "The slab is bare and stoichiometric. A learned potential (PET-OMat) chose its cut and starting positions, from which r²SCAN relaxed it, with its middle held. A reconstruction may have been missed, and no other thickness was tried."], "structure": {"cell": {"a": 4.33, "c": 10.39}, "sites": [["Ca", "2a", 0, 0, 0], ["Pd", "2c", 0, 0.5, 0.25], ["Ag", "2d", 0, 0.5, 0.75], ["Ge", "4e", 0, 0, 0.3826]], "relaxed_in": "r²SCAN", "starting_structure": "a calculated one from the Alexandria database", "slab": {"atoms": 40, "thickness_A": 16.0, "surface_cell": {"a": 6.03, "b": 8.59, "gamma": 109.9}}}, "values": {"mean_surface_energy_J_per_m2": 0.97, "work_function_eV": [3.16, 3.03], "mean_tensile_surface_stress_averaged_over_directions_N_per_m": 0.6, "outer_atoms_move_out_from_slab_middle_A": [{"Ca": -0.37}, {"Ca": -0.42}]}, "ground_state": {"method": "r²SCAN", "program": "dft", "energy_above_hull_meV_per_atom": 44, "magnetic_order": "none"}, "notes_on_the_results": {"notes": ["Another cut of this face gives 0.96 J/m², as the mean of its two sides."]}, "run_times": {"this_property": ["The learned potential PET-OMat, first guess at the structure, which DFT may not use (5 atoms): 9 s on 4 vCPUs (AMD EPYC).", "The learned potential PET-OMat, screening and relaxations of candidate slabs, 4 runs (at most 112 atoms): from 36 s (1 face) to 2.3 min (12 faces) on 16 vCPUs, summing to 4.4 min.", "r²SCAN relaxation in a fixed cell, 5 runs (cell with vacuum): from 76 s (20 atoms, 81 k-points, 5 steps) to 3.0 min (40 atoms, 30 k-points, 5 steps) on 16 vCPUs (Intel Xeon), summing to 9.6 min.", "r²SCAN single point, 8 runs: from 23 s (10 atoms, 1,053 k-points) to 3.5 min (40 atoms, 63 k-points, cell with vacuum) on 16 vCPUs, summing to 12 min.", "r²SCAN single point, 2 runs (5 atoms): 2.5 min (2,873 k-points) and 3.1 min (2,025 k-points) on 4 vCPUs (Intel Xeon).", "Together these used 7.4 vCPU-hours.", "These runs were for 5 cuts of its faces together."]}}